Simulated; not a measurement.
{"formula": "RaHgF4", "space_group": "C2/c", "property": "relaxed structure and formation energy", "method": {"name": "r²SCAN", "program": "dft", "known_error": "On oxides and halides in our tests, it missed measured formation enthalpies by 0.07 eV per atom and volumes by 1% on average."}, "notes": ["A learned potential took the relaxation's first steps, and DFT finished it. No distortion of lower symmetry was looked for, except any that an order of spins or orbitals brings, so the crystal may be unstable against one.", "The values with spin–orbit coupling rest on a further run, with no atom moved. All the others leave it out.", "The hull is built from a list of measured and predicted phases of these elements, in the same method. Most of those were relaxed by a learned potential and then loosely by DFT, which in a few left the potential's cell as it was.", "A label such as F1 counts that element's sites, in the structure's order.", "The formation energy is relative to bcc Ra, solid Hg and F₂ molecules.", "Nearly all the compounds of Ra from which the hull is built are copies of like elements' compounds, so a missing competing phase is likelier than usual.", "Radium has no stable isotope, so this crystal is radioactive.", "The gap of a halide in r²SCAN is typically 25 to 35% too narrow, by our tests.", "With spin–orbit coupling a gap in r²SCAN is usually too narrow, so it needn't be nearer the real one than the gap without."], "caution": "Some of these results are doubtful; see the notes after them.", "structure": {"cell": {"a": 12.828, "b": 6.213, "c": 6.31, "beta": 114.18}, "sites": [["Ra", "4e", 0, 0.2289, 0.25], ["Hg", "4c", 0.25, 0.25, 0], ["F", "8f", 0.1088, 0.4211, -0.0004], ["F", "8f", 0.1473, 0.0336, 0.6481]], "relaxed_in": "r²SCAN", "before_relaxation": {"source": "a guess, made by putting other elements into another crystal's structure, with its cell estimated from like compounds, by learned potentials and a fit to DFT's volumes", "space_group": "C2/c", "cell": {"a": 12.823, "b": 6.157, "c": 6.207, "beta": 113.95}, "sites": [["Ra", "4e", 0, 0.2412, 0.25], ["Hg", "4c", 0.25, 0.25, 0], ["F", "8f", 0.1277, 0.4662, 0.069], ["F", "8f", 0.137, 0.0229, 0.6347]]}}, "values": {"formation_energy_eV_per_atom": -2.818, "energy_above_hull_meV_per_atom": 24, "cohesive_energy_eV_per_atom": 3.73, "band_gap_eV": 3.07, "gap_is_direct": false, "least_direct_gap_eV": 3.11, "density_g_per_cm3": 7.28, "volume_Å3_per_atom": 19.11, "magnetic_order": "none", "formation_energy_with_spin_orbit_eV_per_atom": -2.809, "band_gap_with_spin_orbit_eV": 2.96, "least_direct_gap_with_spin_orbit_eV": 2.98, "dimensions_of_bonding": 3, "is_polar": false, "nearest_neighbours_Å": {"Hg–F": 2.1, "Ra–F": 2.71}, "neighbours": {"Ra": "8 F at 2.71 to 2.77 Å", "Hg": "6 F (2 at 2.10, 2 at 2.46 and 2 at 2.59 Å, the nearest two 180° apart)", "F1": "1 Hg at 2.10 Å and 2 Ra at 2.71 and 2.77 Å", "F2": "2 Hg at 2.46 and 2.59 Å and 2 Ra at 2.73 and 2.76 Å"}, "lowest_mixture_of_other_formulas": [{"formula": "HgF2", "space_group": "Fm-3m", "share_of_atoms": 0.5, "formation_energy_eV_per_atom": -1.614, "structure_is_from": "the Materials Project"}, {"formula": "RaF2", "space_group": "Fm-3m", "share_of_atoms": 0.5, "formation_energy_eV_per_atom": -4.072}], "energy_above_that_mixture_meV_per_atom": 24}, "notes_on_the_results": {"notes": ["The crystal's relaxation moved far from the starting structure.", "Through its 8 F, Ra shares edges with 4 Ra and 4 Hg, and corners with 4 Hg. Through its 6 F, Hg shares edges with 4 Ra, and corners with 4 Ra and 4 Hg (Hg–F–Hg 122°).", "Another structure of this formula, one built by analogy with a form of BaZnF₄, in space group Cmc2_1, lies 16 meV per atom below the crystal. That structure has a formation energy of −2.835 eV per atom and 18.0 Å³ per atom, and is listed with 12 atoms in its primitive cell. On its own mesh of k-points, that structure's gap is 2.5 eV in r²SCAN.", "No moments survive from a start with parallel spins.", "The band gap is indirect, from a point near k = (0.73, 0, −0.14) to Γ. The least direct gap lies at Γ. Here k is in the reciprocal axes of the conventional cell."]}, "run_times": {"relaxation_and_ground_state": ["The learned potential PET-MAD, first guess at the structure, which DFT may not use (12 atoms): 11 s on 4 vCPUs (AMD EPYC).", "r²SCAN single point, 3 runs (12 atoms): from 9 s (30 k-points) to 41 s (48 k-points, spin-polarised) on 4 vCPUs, summing to 80 s.", "r²SCAN relaxation (12 atoms, 48 k-points, 13 steps): 3.3 min on 4 vCPUs (Intel Xeon).", "r²SCAN single point with band energies (12 atoms, 48 k-points, bands at 107 k-points): 11 s on 16 vCPUs (Intel Xeon).", "r²SCAN single point with band energies (12 atoms, 48 k-points, bands at 16 k-points): 23 s on 4 vCPUs (Intel Xeon).", "r²SCAN+SOC single point with band energies, 2 runs (12 atoms, 30 k-points): 17 s (bands at 12 k-points) and 2.5 min (with a search for the band edges over many further k-points) on 16 vCPUs (AMD EPYC).", "Together these used 68 vCPU-minutes."]}}